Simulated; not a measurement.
{"material": "amorphous Si₈₉N₆H₅ at 2.215 g/cm³", "family": "covalent amorphous films", "design": {"base": "Si", "second": "N", "second_percent": 6, "third": "H", "third_percent": 5, "fourth": null, "fourth_percent": 0, "packing": 94}, "nominal_atomic_percent": {"H": 5.0, "N": 6.0, "Si": 89.0}, "method": "One cell of this glass, which learned potentials quenched from the melt and DFT then relaxed. One cell's values scatter about the glass's. Springs hindered gas molecules from forming while it was hot, and where there is Si they also hinder any O from bonding to C or H. The density is an input. So fast a quench leaves far more dangling bonds than a real film has, and the composition may really crystallise or unmix. VASP then calculated the cells in r²SCAN+rVV10 at one k-point, without spin. A cell counts as relaxed if no force is over 0.15 eV/Å. A learned potential proposes how the ions follow a strain or a field, and directions in which it slides are pinned. That can leave one cell's modulus a fifth too high. The moduli are Voigt's averages, an upper bound. Neighbours are counted within 0.4 Å of the sum of their covalent radii but not across four-membered rings, and their means are over the atoms other than hydrogen. The mean bond length averages each kind of bond's median, and leaves out bonds to hydrogen. The formation energy is from the elements' crystals and molecules, whose runs had their own cutoff and k-meshes, with no correction. The electrons' responses are plain r²SCAN's. The spectrum is of independent electrons on a finer mesh, with the empty bands raised by HSE06's shift. The index is at 633 nm, from ε∞ in a finite field, with that spectrum's dispersion. A defect's absorption can pull a cell's index below √ε∞.", "check_against_measurements": {"summary": "Against measurements on deposited films, at their measured densities, this method's mean error, and its root-mean-square error in a change, were: Young's modulus 15% high and 31% (9 cases, and 4 with no value); index 31% high and 76% (10 cases, and 7 with no value); dielectric constant κ 4% low and 23% (13 cases, and 1 with no value). Over amorphous materials of all sorts, they were 1% high and 2% for 50 bond lengths, and 1% high and 13% for 53 coordination numbers. The index did no better than predicting no change. No formation energy or thermal conductivity was compared.", "properties": {"Young's modulus": {"bar": "missed, with an error in a change of 31%, against a bar of 22% and 143% for predicting no change", "least_change_taken_as_resolved": "37%"}, "dielectric constant κ": {"bar": "missed, with an error in a change of 23%, against a bar of 15% and 40% for predicting no change", "least_change_taken_as_resolved": "27%"}, "mean bond length": {"bar": "missed, with an error in a change of 2.7% among films, against a bar of 2% and 22% for predicting no change", "least_change_taken_as_resolved": "4%"}, "mean coordination number": {"bar": "missed, with an error in a change of 13% (15% among films), against a bar of 10% and 69% for predicting no change", "least_change_taken_as_resolved": "17%"}}, "failed": {"refractive index": "an error in a change of 76%, against a bar of 3.5% and 18% for predicting no change"}}, "atoms_in_the_cell": {"H": 6, "N": 6, "Si": 94}, "density_g_per_cm3": 2.215, "youngs_modulus_gpa": 108.194, "mean_coordination": 3.92, "mean_bond_length_angstrom": 2.307, "formation_energy_ev_per_atom": 0.171, "pressure_gpa": -0.778, "bulk_modulus_gpa": 68.855, "shear_modulus_gpa": 43.693, "failures": [], "structure_from_the_learned_potential": {"cubic_cell_side_angstrom": 12.696, "positions_angstrom": {"H": [[0.898, 3.398, 2.842], [3.504, 3.343, 11.376], [12.456, 0.987, 2.483], [4.109, 3.622, 1.357], [8.004, 2.529, 1.89], [3.559, 1.551, 1.302]], "N": [[5.95, 5.983, 7.675], [2.127, 8.917, 6.063], [10.075, 10.237, 11.616], [3.072, 6.491, 7.305], [4.02, 4.603, 9.135], [4.911, 8.334, 6.531]], "Si": [[5.616, 0.166, 7.86], [8.4, 7.932, 9.739], [8.035, 9.225, 4.339], [6.981, 10.836, 2.585], [5.959, 6.232, 1.215], [0.443, 11.331, 0.483], [12.109, 8.501, 9.912], [8.128, 3.577, 11.452], [10.48, 7.241, 2.68], [3.131, 5.806, 3.468], [4.695, 6.616, 6.681], [8.651, 9.893, 8.467], [3.166, 1.932, 3.829], [12.605, 12.197, 2.588], [5.664, 0.592, 11.788], [1.148, 5.992, 4.644], [11.299, 1.444, 11.091], [4.853, 2.771, 5.206], [9.872, 5.765, 4.364], [6.658, 1.557, 6.253], [6.221, 11.156, 11.17], [0.396, 4.739, 8.539], [2.605, 2.549, 6.021], [3.755, 9.185, 5.519], [8.949, 8.934, 11.933], [4.818, 7.927, 10.894], [10.59, 3.546, 3.362], [1.608, 9.317, 0.474], [12.469, 0.693, 5.864], [7.666, 10.346, 6.377], [9.251, 1.816, 2.313], [5.365, 8.358, 0.398], [6.041, 6.551, 3.497], [3.418, 12.366, 4.35], [4.797, 9.96, 9.741], [5.245, 1.598, 9.693], [0.746, 7.207, 0.726], [7.273, 11.686, 9.159], [10.613, 12.671, 9.374], [3.902, 5.097, 1.338], [1.336, 2.579, 9.283], [10.796, 7.062, 6.416], [0.7, 3.856, 12.539], [10.648, 4.344, 8.585], [3.961, 0.267, 0.65], [7.905, 1.299, 11.965], [4.024, 11.532, 6.534], [7.848, 6.866, 4.85], [10.356, 9.276, 3.878], [11.765, 2.851, 5.241], [0.88, 1.773, 11.419], [10.495, 11.157, 2.568], [6.673, 6.581, 10.544], [10.545, 10.358, 9.903], [2.616, 10.933, 9.976], [9.675, 7.04, 0.404], [4.826, 5.109, 4.852], [7.126, 3.08, 9.329], [12.512, 4.076, 2.053], [2.684, 5.668, 8.766], [8.457, 0.88, 9.732], [1.728, 7.303, 6.525], [10.159, 2.781, 6.942], [7.511, 5.755, 6.917], [1.073, 11.836, 4.564], [9.414, 6.37, 8.203], [10.404, 0.43, 7.042], [0.83, 10.096, 6.145], [2.095, 12.456, 11.879], [7.091, 9.923, 0.3], [9.959, 0.782, 0.24], [5.706, 5.01, 9.078], [3.518, 3.118, 9.891], [8.354, 12.569, 5.736], [4.08, 7.985, 3.493], [7.736, 5.683, 12.475], [5.511, 9.758, 7.358], [10.318, 3.505, 10.692], [3.69, 9.372, 1.656], [12.584, 7.097, 7.948], [4.562, 11.414, 2.428], [1.439, 1.105, 7.47], [2.717, 6.994, 10.657], [12.109, 4.935, 10.951], [12.606, 6.341, 2.682], [2.246, 5.642, 12.527], [10.747, 11.226, 0.208], [11.186, 9.382, 6.094], [1.98, 11.536, 7.773], [7.909, 3.393, 7.064], [11.673, 7.029, 11.806], [1.54, 9.025, 10.799], [8.67, 12.435, 3.35], [0.852, 4.145, 6.052]]}}, "structure_relaxed_by_dft": {"cubic_cell_side_angstrom": 12.696, "positions_angstrom": {"H": [[0.976, 3.36, 2.935], [3.482, 3.298, 11.366], [12.442, 1.022, 2.433], [4.062, 3.627, 1.381], [7.983, 2.517, 1.901], [3.456, 1.558, 1.254]], "N": [[5.949, 5.972, 7.677], [2.2, 8.952, 5.993], [10.075, 10.197, 11.621], [3.094, 6.539, 7.282], [3.972, 4.614, 9.126], [4.967, 8.33, 6.499]], "Si": [[5.647, 0.148, 7.84], [8.374, 7.913, 9.755], [8.077, 9.223, 4.377], [7.003, 10.821, 2.608], [5.943, 6.22, 1.203], [0.427, 11.332, 0.458], [12.125, 8.497, 9.904], [8.012, 3.541, 11.412], [10.485, 7.223, 2.697], [3.141, 5.865, 3.5], [4.722, 6.614, 6.657], [8.612, 9.893, 8.514], [3.194, 1.947, 3.799], [12.611, 12.231, 2.552], [5.638, 0.597, 11.767], [1.14, 6.033, 4.645], [11.265, 1.425, 11.111], [4.892, 2.774, 5.201], [9.873, 5.754, 4.387], [6.709, 1.559, 6.256], [6.16, 11.135, 11.219], [0.512, 4.675, 8.259], [2.658, 2.522, 6.005], [3.834, 9.181, 5.476], [8.922, 8.912, 11.942], [4.806, 7.922, 10.864], [10.581, 3.537, 3.361], [1.603, 9.325, 0.477], [12.481, 0.714, 5.856], [7.717, 10.353, 6.402], [9.244, 1.807, 2.293], [5.354, 8.342, 0.371], [6.086, 6.541, 3.485], [3.41, 12.37, 4.306], [4.776, 9.972, 9.749], [5.197, 1.564, 9.657], [0.757, 7.21, 0.751], [7.23, 11.654, 9.221], [10.628, 12.631, 9.384], [3.87, 5.106, 1.358], [1.317, 2.58, 9.239], [10.744, 7.094, 6.41], [0.745, 3.831, 12.602], [10.785, 4.462, 8.684], [3.928, 0.292, 0.612], [7.891, 1.26, 11.922], [4.063, 11.541, 6.511], [7.868, 6.884, 4.872], [10.416, 9.248, 3.898], [11.731, 2.855, 5.271], [0.836, 1.802, 11.389], [10.526, 11.127, 2.576], [6.657, 6.562, 10.552], [10.552, 10.325, 9.9], [2.596, 10.949, 9.951], [9.637, 7.023, 0.445], [4.849, 5.113, 4.832], [7.022, 3.086, 9.315], [12.573, 4.03, 2.142], [2.665, 5.713, 8.736], [8.454, 0.855, 9.673], [1.761, 7.356, 6.487], [10.213, 2.836, 7.064], [7.524, 5.743, 6.928], [1.07, 11.857, 4.531], [9.417, 6.378, 8.223], [10.45, 0.456, 7.077], [0.885, 10.123, 6.115], [2.067, 12.472, 11.846], [7.08, 9.907, 0.312], [9.927, 0.733, 0.241], [5.668, 5.017, 9.089], [3.497, 3.107, 9.873], [8.407, 12.579, 5.744], [4.156, 8.023, 3.451], [7.714, 5.642, 12.478], [5.543, 9.748, 7.361], [10.198, 3.435, 10.667], [3.702, 9.393, 1.617], [12.578, 7.203, 7.86], [4.564, 11.438, 2.391], [1.477, 1.101, 7.442], [2.696, 6.997, 10.638], [11.715, 4.863, 11.509], [12.606, 6.322, 2.683], [2.232, 5.667, 12.52], [10.741, 11.187, 0.218], [11.243, 9.432, 6.155], [2.021, 11.539, 7.734], [7.937, 3.39, 7.103], [11.659, 7.105, 11.864], [1.552, 9.031, 10.798], [8.705, 12.416, 3.35], [0.892, 4.116, 5.95]]}}, "run_times": ["melt and quenches on learned NEPs in LAMMPS, and an anneal on PET-MAD-S 1.6, 6 runs (101 to 107 atoms): 4,284 to 4,506 s each on 4 vCPUs (AMD EPYC).", "r²SCAN+rVV10 relaxation in VASP, 6 runs (101 to 107 atoms): 505 to 1,239 s each on 16 vCPUs (AMD EPYC, Intel Xeon).", "r²SCAN response to a field in VASP, with no result, 2 runs: 87 to 3,022 s each on 16 vCPUs (AMD EPYC, Intel Xeon).", "r²SCAN+rVV10 elastic constants in VASP, 6 runs (101 to 107 atoms): 752 to 1,705 s each on 16 vCPUs (AMD EPYC, Intel Xeon).", "HSE06 levels in VASP, 4 runs (101 to 107 atoms): 102 to 146 s each on 16 vCPUs (AMD EPYC, Intel Xeon).", "r²SCAN optical spectrum in VASP, 4 runs (101 to 107 atoms): 632 to 1,274 s each on 16 vCPUs (AMD EPYC, Intel Xeon).", "r²SCAN response to a field in VASP, 2 runs (101 to 107 atoms): 2,324 to 2,885 s each on 16 vCPUs (AMD EPYC).", "r²SCAN+rVV10 force constants in VASP, 2 runs (101 to 107 atoms): 810 to 882 s each on 16 vCPUs (AMD EPYC)."]}